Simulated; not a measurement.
{"formula": "RbNa3Pa4O12", "space_group": "Im-3", "property": "band gap", "method": {"name": "HSE06, without phonons or spin–orbit coupling, but for the values that name the coupling", "program": "dft", "known_error": "In our three tests on gaps that end in an empty f level, HSE06 without spin–orbit coupling lay 0 to 1.1 eV above the measured optical gap."}, "notes": ["The change that spin–orbit coupling makes to the gap is from HSE06 made self-consistent with it.", "The remaining notes are on the crystal's structure and ground state.", "Few compounds of Pa have been made, so a missing competing phase is likelier than usual."], "values": {"band_gap_eV": 5.01, "gap_type": "indirect", "valence_top_at": "Γ", "conduction_bottom_at": "H", "least_direct_gap_eV": 5.19, "least_direct_gap_at": "Γ", "band_gap_with_spin_orbit_eV": 4.37, "least_direct_gap_with_spin_orbit_eV": 4.5}, "structure": {"cell": {"a": 8.453}, "sites": [["Rb", "2a", 0, 0, 0], ["Na", "6b", 0, 0.5, 0.5], ["Pa", "8c", 0.25, 0.25, 0.25], ["O", "24g", 0, 0.2009, 0.2938]], "relaxed_in": "r²SCAN", "starting_structure": "a calculated one from the Alexandria database"}, "ground_state": {"method": "r²SCAN", "program": "dft", "energy_above_hull_meV_per_atom": 15, "band_gap_eV": 3.43, "band_gap_with_spin_orbit_eV": 2.83, "magnetic_order": "none"}, "run_times": {"this_property": ["HSE06 single point with band energies, 2 runs (20 atoms, 3×3×3 k-mesh): 39 s (bands at 1 k-point) and 79 s (bands at 3 k-points) on 16 vCPUs (Intel Xeon).", "HSE06+SOC single point with band energies (20 atoms, 3×3×3 k-mesh, bands at 1 k-point): 4.5 min on 32 vCPUs (Intel Xeon).", "Together these used 3.0 vCPU-hours."]}}